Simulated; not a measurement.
{"formula": "Sr5Ti5O13", "space_group": "P-1", "property": "a calculation that gave no result", "of": {"calculation": "the electrons' response", "settings": {"functional": "hse06"}}, "method": {"name": "the electrons' response in HSE06, for the crystal as relaxed in r²SCAN+U (U = 1.4 eV on Ti)", "program": "dft"}, "notes": ["The remaining notes are on the crystal's structure and ground state.", "r²SCAN+U can choose the wrong magnetic order, or give one to a crystal that really has none.", "A U can give moments to a compound with one d electron that really has none, as it does the metal SrVO₃, and VO₂, whose ions really pair."], "caution": "The crystal's structure or ground state is in some doubt; see the notes after the results.", "structure": {"cell": {"a": 5.581, "b": 6.809, "c": 8.735, "alpha": 76.15, "beta": 71.01, "gamma": 90.85}, "sites": [["Sr", "1a", 0, 0, 0], ["Sr", "2i", 0.2012, 0.8026, 0.6022], ["Sr", "2i", 0.4007, 0.5832, 0.1992], ["Ti", "1c", 0, 0.5, 0], ["Ti", "2i", 0.207, 0.2916, 0.6072], ["Ti", "2i", 0.3953, 0.0988, 0.1952], ["O", "1h", 0.5, 0.5, 0.5], ["O", "2i", 0.0959, 0.4356, 0.7808], ["O", "2i", 0.1243, 0.8724, 0.2913], ["O", "2i", 0.1952, 0.289, 0.0804], ["O", "2i", 0.2679, 0.2133, 0.4014], ["O", "2i", 0.3035, 0.7034, 0.9163], ["O", "2i", 0.38, 0.0973, 0.7026]], "relaxed_in": "r²SCAN+U (U = 1.4 eV on Ti)", "starting_structure": "a calculated one from the Materials Project"}, "ground_state": {"method": "r²SCAN+U", "program": "dft", "energy_above_hull_meV_per_atom": 62, "magnetic_order": "antiferromagnetic"}, "notes_on_the_results": {"notes": ["The electrons did not reach self-consistency.", "The remaining notes are on the crystal's structure and ground state.", "The lowest calculated mixture of competing phases rests on the fitted energy of Ti, with which that metal's compounds are usually off by 0.1 eV for each of its atoms, and seldom by over 0.3. Alloys and other metal-rich compounds of Ti are left out in r²SCAN+U, and one of them might lower the mixture."]}, "run_times": {"this_calculation": ["HSE06 single point, with its SCF unconverged, 2 runs (46 atoms, 18 k-points, spin-polarised): 7.2 to 14 min each on 16 vCPUs (AMD EPYC)."]}}